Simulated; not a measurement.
{"formula": "La2Pd2In3", "space_group": "C2/m", "property": "optical response and colour of a metal", "method": {"name": "r²SCAN", "program": "dft", "known_error": "In our tests on 21 metals, its reflectance near 633 nm missed the measured one by 4 percentage points in the median, but by 19 to 28 in copper, TiN and AuAl₂, and in an earlier test by 38 in VN."}, "notes": ["The spectrum is that of independent particles, without local fields or spin–orbit coupling. The free electrons' damping isn't calculated, but taken as 0.1 eV. The transitions between bands are smeared by 0.1 eV, and their lifetimes, which would smooth peaks and dips, are left out.", "A reflectance is a flat surface's at normal incidence, and the colour is that of its mirror reflection in daylight. They and ε are means over polarisations. The film is free-standing and has that mean ε, and the sunlight is AM1.5G. The sphere is far smaller than the wavelength, and a value for a range is a mean over photon energy.", "r²SCAN misplaces the f levels of La, so the transitions from or to them are unreliable.", "The lowest plasmon is taken as the first energy at which ε₁ rises through zero with an ε₂ under 2, or under 5 if that zero is sharp. The strongest peak of energy loss can lie far higher. Over 8 eV ε₁ often grazes zero, so the plasmon can be many eV wide, and another zero could have counted. Its energy hasn't been tested against measurement."], "values": {"unscreened_plasma_energy_of_free_electrons_eV": 3.55, "least_unscreened_plasma_energy_over_polarisations_eV": 3.28, "polarisation_of_plasmon_and_onset": "in the direction in which the crystal conducts best", "lowest_plasmon_eV": 11.63, "interband_onset_eV": null, "reflectance_percent": {"450 nm": 50, "550 nm": 55, "633 nm": 60, "650 nm": 60}, "permittivity_at_633_nm": {"ε1": -6.9, "ε2": 19}, "interband_ε2": {"0.5 eV": 59, "0.75 eV": 61, "1 eV": 39, "1.25 eV": 29, "1.5 eV": 27, "2 eV": 18, "3 eV": 10, "5 eV": 7.6}, "plasmonic_quality_−ε1/ε2_at_633_nm": 0.36, "colour_CIELAB": {"L*": 80, "a*": 1, "b*": 6, "C*": 6}, "sunlight_absorbed_by_an_opaque_piece_percent": 40, "daylight_through_a_10_nm_film_percent": 28, "width_of_hyperbolic_range_eV": 0.0, "absorption_of_a_small_sphere_in_water_um2_per_um3": {"400 to 700 nm": 19, "700 to 1350 nm": 5.2}, "mean_interband_ε2_from_800_to_2500_nm": 43}, "structure": {"cell": {"a": 10.667, "b": 4.591, "c": 7.532, "beta": 113.81}, "sites": [["La", "4i", 0.3552, 0, 0.2131], ["Pd", "4i", 0.3584, 0, 0.7841], ["In", "2a", 0, 0, 0], ["In", "4i", 0.1268, 0, 0.4405]], "relaxed_in": "r²SCAN", "starting_structure": "a calculated one from the Alexandria database"}, "ground_state": {"method": "r²SCAN", "program": "dft", "energy_above_hull_meV_per_atom": 54, "magnetic_order": "none"}, "notes_on_the_results": {"notes": ["The free electrons' plasma energy is 3.55 eV (4.0 at 3° from c, 3.4 nearly perpendicular to the bc plane and 3.3 along b). The plasmon is given for light polarised in the direction in which the crystal conducts best. That polarisation's ε₁ first rises through zero at 2.92 eV, but with an ε₂ of 11 that is too damped to count as a plasmon. The lowest zero that is sharp, or has little loss, is the plasmon at 11.63 eV.", "For light polarised in the direction in which the crystal conducts best, the ε₂ of the transitions between bands is already over 1 at 0.3 eV, the lowest energy that is looked at, so no onset is given. A clear window, in which it stays under 1 just above the plasmon, is looked for only where the plasmon lies under 5 eV.", "At 633 nm, by axis, ε is −14 + 25i at 53° from a, −6.2 + 15i along b and −0.58 + 17i at 29° from c. Depending on the polarisation, the reflectance runs from 52 to 69%, a contrast of 17 points.", "The absorption of a small sphere of it in water has no strong, clear peak between 0.5 and 5 eV, but rises to 69 μm² per μm³ by 5 eV. The sphere's plasmon needs ε₁ near −3.5 and a small ε₂.", "From 2.71 eV to 3.28 eV, ε₁ is negative for one polarisation and positive for another, and that is the widest of several such stretches. But to count as hyperbolic it has to be larger in size than ε₂ in both, and no such range is 0.05 eV wide. Within that stretch it comes nearest at 2.88 eV, where ε is −6.1 + 9.6i at 55° from c and 2.1 + 11i at 32° from a."]}, "run_times": {"this_property": ["r²SCAN single point with independent-particle optics (7 atoms, 400 k-points, 200-point k-mesh for the optics, 132 bands, k·p interpolation between the k-points): 3.6 min on 4 vCPUs (Intel Xeon)."]}}